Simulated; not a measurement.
{"material": "amorphous Hf₈₉Al₁₁ oxide", "nominal_atomic_percent": {"Al": 3.74, "Hf": 30.22, "O": 66.04}, "how_its_cells_were_made": "The learned potential PET-MAD-S 1.6 cooled 6 melts of about 101 atoms (starting temperature 4000 to 4500 K) at 91 to 260 K/ps, with its pressure corrected to DFT's, to 45% of their starting temperature, and then to 300 K in a few ps. VASP, in r²SCAN+rVV10 without spin, then relaxed each glass's atoms and volume at 0 K. Springs kept the hot anions from pairing. So fast a quench leaves more disorder than a real glass has, and the composition may really crystallise or unmix.", "cell": "Number 3 of 6. One cell's values scatter about the glass's.", "atoms_in_the_cell": {"Al": 4, "Hf": 30, "O": 66}, "structure": {"method": "A learned potential's quench, last relaxed in r²SCAN+rVV10 by our DFT code.", "cubic_cell_side_angstrom": 10.83, "positions_angstrom": {"Al": [[8.22, 7.33, 4.75], [2.66, 0.81, 0.92], [5.24, 10.43, 1.42], [1.81, 8.9, 5.9]], "Hf": [[1.79, 3.61, 2.3], [6.15, 7.03, 0.18], [4.82, 3.86, 4.68], [7.82, 8.02, 7.91], [7.67, 3.61, 6.22], [4.63, 4.11, 1.27], [10.42, 2.66, 7.64], [4.55, 9.66, 9.4], [2.38, 7.48, 8.49], [8.59, 10.11, 4.76], [3.1, 9.04, 3.16], [8.83, 4.87, 9.56], [9.75, 2.11, 3.72], [8.06, 9.84, 0.76], [5.16, 8.64, 5.71], [10.81, 6.86, 3.62], [8.09, 0.28, 8.41], [1.61, 0.16, 8.53], [5.85, 3.1, 9.3], [5.16, 5.89, 8.14], [9.92, 7.71, 10.55], [7.26, 2.22, 1.18], [2.74, 3.86, 7.23], [4.82, 1.27, 6.81], [7.6, 4.72, 3.07], [10.75, 9.94, 2.37], [1.46, 1.09, 5.33], [10.46, 6.03, 6.88], [1.87, 6.59, 1.0], [10.42, 1.63, 10.82]], "O": [[4.27, 7.86, 4.22], [7.54, 3.61, 10.43], [9.52, 6.85, 8.69], [1.84, 10.47, 2.0], [6.77, 0.36, 1.66], [0.21, 7.86, 1.72], [3.36, 2.42, 5.63], [0.82, 4.45, 7.52], [1.43, 8.17, 4.23], [6.35, 9.58, 8.48], [6.54, 4.97, 4.8], [6.08, 3.27, 2.68], [1.62, 1.96, 7.43], [10.33, 0.81, 8.73], [4.21, 4.93, 6.24], [2.42, 9.31, 9.35], [9.95, 1.0, 1.89], [6.23, 1.34, 8.37], [10.12, 9.78, 0.41], [3.2, 2.35, 1.55], [8.26, 0.94, 10.49], [8.54, 6.77, 6.37], [8.15, 1.12, 4.28], [6.0, 7.33, 7.02], [8.77, 3.79, 4.56], [9.63, 5.77, 0.22], [7.04, 6.55, 9.28], [10.59, 0.06, 4.24], [6.14, 5.67, 1.68], [10.51, 2.11, 5.72], [5.42, 2.46, 0.31], [7.06, 8.62, 4.78], [3.68, 4.36, 3.15], [0.47, 3.04, 1.04], [6.55, 4.39, 7.83], [8.0, 7.77, 0.66], [8.43, 2.01, 7.31], [3.66, 0.24, 8.15], [2.6, 10.29, 4.88], [9.18, 4.43, 7.45], [8.69, 9.61, 2.65], [3.36, 8.43, 6.86], [1.13, 2.36, 3.72], [8.71, 6.37, 3.37], [8.45, 9.84, 6.84], [1.07, 5.53, 2.53], [5.42, 10.58, 5.85], [1.01, 10.27, 6.77], [3.24, 7.82, 1.52], [6.01, 2.55, 5.75], [4.1, 2.97, 8.32], [5.87, 9.1, 0.39], [8.68, 3.26, 2.13], [4.49, 10.35, 2.9], [8.63, 9.19, 9.43], [4.48, 7.57, 9.43], [4.09, 0.05, 0.17], [5.17, 4.99, 10.13], [9.72, 8.33, 4.63], [0.98, 7.56, 7.04], [1.08, 7.1, 10.03], [0.11, 5.59, 5.08], [10.04, 3.26, 9.61], [2.84, 4.9, 0.72], [1.49, 0.98, 10.43], [3.12, 5.62, 8.33]]}}, "density": {"method": "The volume that VASP's r²SCAN+rVV10 gave after the learned potential's quench.", "known_error": "It was 4% from the measured density (root mean square) in 45 oxide glasses and dense films.", "g_per_cm3": 8.52}, "thermal_conductivity": {"method": "Calculated by the harmonic theory of Allen and Feldman, in r²SCAN+rVV10 without spin, by our plane-wave PAW DFT code. That relaxed the cell's atoms again at its volume, to 0.003 eV/Å, and found its force constants by perturbation theory, at 500 eV and Γ. They were interpolated to 4×4×4 wavevectors, with the long-ranged forces of the Born charges. A mode's diffusivity sums its couplings to the others by the heat flux, and we gave that sum's delta function a Gaussian's standard deviation of 1.2 meV, which is four spacings of the lower half of the modes. The modes have Bose–Einstein statistics, and the structure is frozen at every temperature. Anharmonicity, the long free paths of sound waves, any electrons' heat and a film's interfaces are left out.", "known_error": "It usually reads low, and it failed its check on films. For about 55 bulk oxide glasses at room temperature, it gave a median 0.8 of the measured value, and 0.65 to 1.1 for eight in ten. About a quarter of those were measured as diffusivities, which we multiplied by our own heat capacities. For 19 oxide and nitride films the median was 0.8 too, but that range was 0.5 to 1.6, and it predicted the changes between one laboratory's films no better than assuming none. In–Zn and In–Ga–Zn oxides read 0.45 to 0.75, and no oxide of Hf or Zr could be checked. Other temperatures are nearly unchecked, and the cold values can be much lower still, as Si₃N₄'s was at 100 K.", "at_300_k_w_per_m_k": 0.752, "along_x_y_and_z_at_300_k_w_per_m_k": [0.763, 0.764, 0.729], "by_temperature_w_per_m_k": {"100 K": 0.363, "150 K": 0.502, "200 K": 0.611, "250 K": 0.693, "300 K": 0.752, "400 K": 0.828, "500 K": 0.871, "600 K": 0.896}}, "dielectric_response": {"method": "Perturbation theory in r²SCAN+rVV10 by our DFT code, on a shifted 2×2×2 mesh, with the ions' part from the harmonic modes at Γ. One soft mode can dominate that part in a cell.", "known_error": "These weren't themselves checked against measurements. In 356 oxide cells both constants were a median 2% above those of a method in VASP, whose static constant erred by about 25% against measured oxides. That one was 1.6 to 1.8 times too high for five of nine films with much La or Zr, and only 0.4 to 0.6 of the four highest measured constants, those of Nb₂O₅, SrTa₂O₆, LaLuO₃ and a bismuth borate.", "electronic_dielectric_constant": 4.06, "static_dielectric_constant": 17.2, "mean_born_charges_e": {"Al": 2.93, "Hf": 4.9, "O": -2.41}}, "notes_on_the_results": {"remarks": ["1 of the 6 melts showed Bragg peaks at first, and ended amorphous only when cooled again, faster."]}, "run_times": ["r²SCAN+rVV10 relaxation, perturbation theory with a field and Allen–Feldman sums in our DFT code (100 atoms): 803 s on 16 vCPUs (AMD EPYC)."]}